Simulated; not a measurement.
{"formula": "K2Na2Eu4Nb2O13", "space_group": "C2/c", "property": "orbital make-up of the electronic states", "method": {"name": "r²SCAN, with Löwdin's projections of the states", "program": "our DFT code", "known_error": "In our tests on 61 crystals, our DFT code and VASP agreed within 0.05 eV on a centre and 1 point on a share nine times in ten, but another choice of orbitals often changes a share by 10 to 60% of itself, and typically moves a centre by 0.1 eV, or by 0.3 for an early metal's d and 0.7 for a metal's p."}, "notes": ["Our DFT code projects the states on free atoms' orbitals, made orthogonal by Löwdin's method, and our own script averages over energy, so counts and shares are approximate.", "A shell's centre is the mean energy of the middle 80% of its filled states, over all its element's atoms, and its marks are the means around their 10% and 90% points. Its count includes its share of the bonds, so a formally empty shell has one too.", "What a shell has below the lowest energy that is counted, as in the 2s bands of N, O and F, is left out, so its count can be short.", "Energies are from the valence-band top, and states are counted down to −12 eV, or −17 for K 3p. A shell may have gaps between its marks, so its centre is a mean and needn't be a level. Weight in a distant band can pull a mark far out, and the centre too.", "The shares of the highest filled and the lowest empty state are means over any states that are degenerate with them. Those within 0.3 eV can differ, since a flatter band nearby can outweigh that state.", "The rest of the states lies in shells that aren't named, such as most elements' outer s, or in no orbital, as between the atoms. Most metals' empty p shells aren't projected on, so their neighbours' counts and shares take in part of that weight.", "The d shell of Eu is wide enough to take in part of the neighbours' states, so its weight in the filled states can be too high.", "These states are calculated without spin–orbit coupling, which would split Eu 4f.", "The remaining notes are on the crystal's structure and ground state.", "r²SCAN puts Eu's filled 4f levels too high, which narrows the gap of a compound of divalent Eu or closes it, and its volume can be 5% too small. It also binds trivalent Eu too weakly, by about 0.6 eV for each Eu atom beyond its usual error, in our test against measurement.", "Beside the open 4f shell of trivalent Ce, Eu or Yb, the gap in r²SCAN usually opens at the 4f levels, and was 4 to 8 times too narrow in our tests on five oxides.", "r²SCAN can choose the wrong magnetic order, or give one to a crystal that really has none."], "caution": "The crystal's structure or ground state is in some doubt; see the notes after the results.", "values": {"filled_shells": {"K 3p": {"electrons_per_atom": 6.0, "centre_eV": -13.14, "lower_mark_eV": -13.2, "upper_mark_eV": -13.0}, "Eu 5d": {"electrons_per_atom": 1.2, "centre_eV": -2.85, "lower_mark_eV": -4.2, "upper_mark_eV": -1.5}, "Eu 4f": {"electrons_per_atom": 6.2, "centre_eV": -0.96, "lower_mark_eV": -1.9, "upper_mark_eV": -0.3}, "Nb 4d": {"electrons_per_atom": 2.6, "centre_eV": -4.07, "lower_mark_eV": -4.4, "upper_mark_eV": -3.3}, "O 2p": {"electrons_per_atom": 4.9, "centre_eV": -2.48, "lower_mark_eV": -4.1, "upper_mark_eV": -1.2}}, "shares_within_0.3_eV_of_the_valence_band_top_percent": {"Eu 4f": 66, "O 2p": 30, "Eu 5d": 2, "the rest": 2}, "shares_within_0.3_eV_of_the_conduction_band_bottom_percent": {"Eu 4f": 84, "O 2p": 12, "Eu 5d": 1, "the rest": 2}, "shares_of_the_highest_filled_state_percent": {"Eu 4f": 62, "O 2p": 33, "Eu 5d": 2, "Nb 4d": 1, "the rest": 2}, "shares_of_the_lowest_empty_state_percent": {"Eu 4f": 91, "O 2p": 6, "Eu 5d": 2, "the rest": 1}, "other_spins_edge_below_the_valence_band_top_eV": 0.87, "other_spins_edge_above_the_conduction_band_bottom_eV": 3.34, "top_and_bottom_have_opposite_spins": false}, "structure": {"cell": {"a": 24.123, "b": 5.656, "c": 11.198, "beta": 116.62}, "sites": [["K", "8f", 0.2495, 0.0493, 0.1334], ["Na", "8f", 0.1584, 0.4648, 0.5234], ["Eu", "8f", 0.0627, 0.0414, 0.9486], ["Eu", "8f", 0.0627, 0.4663, 0.6744], ["Nb", "8f", 0.1513, 0.0318, 0.2824], ["O", "4e", 0, 0.7418, 0.25], ["O", "8f", 0.001, 0.2509, 0.4786], ["O", "8f", 0.1021, 0.23, 0.342], ["O", "8f", 0.1308, 0.1915, 0.6377], ["O", "8f", 0.1319, 0.2737, 0.1415], ["O", "8f", 0.1339, 0.2276, 0.8756], ["O", "8f", 0.2358, 0.0593, 0.3765]], "relaxed_in": "r²SCAN", "starting_structure": "a measured one from the Crystallography Open Database"}, "ground_state": {"method": "r²SCAN", "program": "our DFT code", "energy_above_hull_meV_per_atom": 0, "magnetic_order": "ferromagnetic", "kind_of_order_is_decided_in_this_method": false}, "notes_on_the_results": {"notes": ["The highest energy at which K 3p holds most of the states is −12.97 eV, and the next band begins 8.35 eV above that.", "The remaining notes are on the crystal's structure and ground state.", "Its Eu has a moment of about 6 μB, which marks it as trivalent, or nearly so. The real trivalent ion has no moment in its ground state, since its orbital moment, which is left out here, cancels its spin. r²SCAN also puts its one empty majority-spin 4f level at or just above the Fermi level, which closes any real gap or makes it far too narrow.", "The magnetic order is undecided, since the lowest states are too close to rank with confidence."]}, "run_times": {"this_property": ["Our DFT code, r²SCAN single point with density of states (46 atoms, 108 k-points, 600-point k-mesh for the density of states, spin-polarised): 14 min on 16 vCPUs (AMD EPYC)."]}}